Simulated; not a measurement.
{"formula": "Sn7GeO16", "space_group": "Immm", "property": "point defect", "of": {"defect": "Sn on Ge's site"}, "method": {"name": "HSE06 supercell at one k-point, with the atoms held where r²SCAN left them after a search in PBEsol, and corrected for its size", "program": "VASP 6.6.1, with our DFT code for the band gap and the permittivities, and pydefect 0.10.1 for the correction", "known_error": "This sort of defect wasn't checked systematically, but donors' levels deeper than 0.1 eV were 0.3 eV from measured ones on average, and anion vacancies' 0.5 eV."}, "notes": ["Charges from +2 to −2 were calculated, in a supercell of 120 atoms whose images lie 12.3 Å apart. There, at one mean-value k-point, away from Γ, VASP relaxed 13 defect structures with PBEsol, and then, with r²SCAN, the best at each charge that the defect held. A relaxation stops, often at its first step in the second functional, once it is predicted to gain under 4 meV more in the first or 8 meV in the second, and that gain is counted. One that runs out of steps may have up to 50 meV left. The size correction (after Kumagai and Oba) uses a static permittivity of 9.9 to 13.1 by axis.", "An electron that might trap itself beside it wasn't sought. Only the nearest neighbours are listed, so longer bonds may be left out.", "The remaining notes are on the crystal's structure and ground state.", "The gap of an oxide of Zn, Cd, In or tetravalent Sn in r²SCAN is often half the real one."], "caution": "Some of these results are doubtful; see the notes after them.", "values": {"host_band_gap_eV": 2.84, "stable_charges": [0], "further_charges_may_be_stable": true, "transition_levels": []}, "structure": {"cell": {"a": 6.671, "b": 6.682, "c": 12.634}, "sites": [["Sn", "2a", 0, 0, 0], ["Sn", "4i", 0, 0, 0.2544], ["Sn", "4j", 0.5, 0, 0.1233], ["Sn", "4j", 0.5, 0, 0.3765], ["Ge", "2c", 0.5, 0.5, 0], ["O", "4e", 0.3035, 0, 0], ["O", "4f", 0.2051, 0.5, 0], ["O", "8l", 0, 0.1872, 0.3849], ["O", "8l", 0, 0.1944, 0.1268], ["O", "8m", 0.3064, 0, 0.2491]], "relaxed_in": "r²SCAN", "starting_structure": "an ordered model of a disordered alloy, made by putting other elements into a structure from the Materials Project or the Crystallography Open Database and relaxing it with the learned potential PET-OMat"}, "ground_state": {"method": "r²SCAN", "program": "our DFT code", "energy_above_hull_meV_per_atom": 20, "magnetic_order": "none"}, "notes_on_the_results": {"notes": ["VASP then ran HSE06 on two of the defect's structures and on the perfect cell, with the atoms held. Those are the states that were stable in r²SCAN or might become so, and the hybrid hasn't tested any other charge. The valence-band top is the perfect cell's highest level, moved by r²SCAN's step from its k-point to the true top, and the gap of 2.8 eV is HSE06's by our DFT code. These values leave out spin–orbit coupling, which hardly changes the ground state's gap.", "The study in r²SCAN has these doubts. A hole traps itself beside it by 0.11 eV, and in the perfect crystal by 0.26 eV, so the defect hardly binds it, and the energy and levels at a charge of +1 aren't counted. The hybrid ran only on its structures, so a level beside a charge of +1 isn't settled here either.", "The defect is neutral at every Fermi level, with no level found in the gap. No positive state was found to be stable in the gap (though the crossing (+1/0) lies only 0.23 eV inside the valence band). No negative state was found to be stable in the gap.", "Counting from the valence-band top, the study from r²SCAN's energies, in the same gap, has (+1/0) at 0.11 eV. That study's energy at a charge of +1 isn't plain r²SCAN's, whose self-interaction tends to spread a carrier. The trapped hole's energy is taken from its orbital, as calculated in the same structure without that carrier. Not all of that study's levels are settled.", "At a charge of 0, it has 6 O at 2.06 Å, where Ge had 6 O at 1.92 to 1.97 Å.", "HSE06 often makes so wide a gap too narrow, by a few tenths of an eV or, in the widest, by over 2 eV, so levels may lie further from one edge or both than is given, and one just inside the true gap may be missed."]}, "run_times": {"this_property": ["Our DFT code, r²SCAN single point (24 atoms, 32 k-points): 11 s on 4 vCPUs (AMD EPYC).", "Our DFT code, HSE06 single point (24 atoms, 32 k-points): 51 s on 16 vCPUs (AMD EPYC).", "Our DFT code, r²SCAN single point with band energies (24 atoms, 75 k-points, bands at 4 k-points): 14 s on 4 vCPUs (AMD EPYC).", "Our DFT code, r²SCAN DFPT Γ-point phonons, permittivity and Born charges with their ground state (24 atoms, 72 k-points, further k-points of its own for the field's response): 2.2 min on 16 vCPUs (AMD EPYC).", "pydefect, finite-size charge corrections, 16 runs: 2 to 5 s each on 4 vCPUs, summing to 46 s.", "Its runs, timed or not, include those on the perfect crystal, and the semilocal search for the defect's structures."]}}